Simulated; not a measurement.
{"formula": "BaAgAsS3", "space_group": "C2/m", "property": "surface energy and band edges", "of": {"face": "(1 1 -1)", "termination": "half a plane of S, with As at 0.46 Å beneath it as cut"}, "method": {"name": "r²SCAN+rVV10 on a slab, with HSE06 for the band edges that are marked so", "program": "dft", "known_error": "In our tests on ten faces, ionisation energies were on average 0.4 eV off in HSE06 and 0.8 in r²SCAN, and up to 1.1 and 1.7 too low (MgO), and seven faces' affinities 0.3 and 0.4 eV off on average, and up to 0.9 and 1.2; the surface energy is untested."}, "notes": ["The cut leaves half of one plane on each side, and a face that ends in a whole plane can have very different values.", "The cut breaks 7.1 Ag–S (2.49 to 2.77 Å), 3.6 As–S (2.31 Å) and 3.6 Ba–S (3.10 Å) bonds per nm², besides 1.8 Ag–Ag (2.91 Å) contacts, for the two new faces together.", "The slab is bare and stoichiometric. A learned potential (PET-OMat) chose its cut and starting positions, from which r²SCAN+rVV10 relaxed it, with its middle held. A reconstruction may have been missed.", "The remaining notes are on the crystal's structure and ground state.", "r²SCAN+rVV10 puts Cu's and Ag's filled d levels too high, so such a compound's gap is typically 0.6 to 1.1 eV too narrow, and can close."], "caution": "Some of these results are doubtful; see the notes after them.", "values": {"surface_energy_J_per_m2": 0.45, "ionisation_energy_eV": 6.23, "electron_affinity_eV": 4.86, "ionisation_energy_hse06_eV": 6.59, "electron_affinity_hse06_eV": 4.61, "gap_at_face_eV": 1.37, "tensile_surface_stress_averaged_over_directions_N_per_m": -0.1, "outer_atoms_move_out_from_slab_middle_A": {"S": -0.3}}, "structure": {"cell": {"a": 10.312, "b": 7.366, "c": 8.525, "beta": 112.69}, "sites": [["Ag", "4g", 0, 0.1975, 0], ["Ba", "4i", 0.2067, 0, 0.6695], ["As", "4i", 0.404, 0, 0.3109], ["S", "4i", 0.242, 0, 0.0547], ["S", "8j", 0.0412, 0.2549, 0.303]], "relaxed_in": "r²SCAN+rVV10", "starting_structure": "a calculated one from the Alexandria database", "slab": {"atoms": 36, "thickness_A": 16.0, "surface_cell": {"a": 6.34, "b": 8.88, "gamma": 86.0}}}, "ground_state": {"method": "r²SCAN+rVV10", "program": "dft", "energy_above_hull_meV_per_atom": 61, "magnetic_order": "none"}, "notes_on_the_results": {"notes": ["Relaxing forms new As–S bonds of 2.21 Å in place of severed ones.", "It moves S atoms by up to 2.3 Å, so the values are of a face that has rearranged, and may no longer end as it was cut.", "Relaxed in a learned potential, the crystal itself gains a little by distorting, which may have lowered this surface energy by up to 0.02 J/m².", "Another cut of this face gives 0.4 J/m²."]}, "run_times": {"this_property": ["The learned potential PET-OMat, first guess at the structure, which DFT may not use (12 atoms): 15 s on 4 vCPUs (AMD EPYC).", "The learned potential PET-OMat, screening and relaxations of candidate slabs, 3 runs (at most 128 atoms): from 53 s (1 face) to 6.6 min (13 faces) on 16 vCPUs (AMD EPYC), summing to 9.3 min.", "r²SCAN+rVV10 relaxation in a fixed cell, 8 runs (cell with vacuum): from 10 s (24 atoms, 9 k-points, 6 steps) to 60 s (36 atoms, 6 k-points, 7 steps) on 16 vCPUs, summing to 3.7 min.", "r²SCAN+rVV10 single point, 8 runs (cell with vacuum): from 14 s (24 atoms, 16 k-points) to 32 s (36 atoms, 12 k-points) on 16 vCPUs (Intel Xeon), summing to 3.2 min.", "r²SCAN+rVV10 single point, 7 runs: from 19 s (12 atoms, 4×4×4 k-mesh) to 35 s (24 atoms, 4 k-points, cell with vacuum) on 4 vCPUs (Intel Xeon), summing to 3.2 min.", "r²SCAN+rVV10 single point with band energies, 4 runs (36 atoms, cell with vacuum): from 34 s (16 k-points, bands at 13 k-points) to 69 s (12 k-points, bands at 20 k-points) on 16 vCPUs (Intel Xeon), summing to 3.6 min.", "r²SCAN+rVV10 single point with band energies, 2 runs (12 atoms, bands at 1 k-point): 15 s (30 k-points) and 26 s (75 k-points) on 4 vCPUs (Intel Xeon).", "HSE06 single point with band energies (12 atoms, 75 k-points, bands at 5 k-points): 45 s on 16 vCPUs (Intel Xeon).", "HSE06 single point, 4 runs (24 atoms, 4 k-points, cell with vacuum): 26 to 63 s each on 16 vCPUs (Intel Xeon), summing to 2.8 min.", "Together these used 6.5 vCPU-hours.", "These runs were for 4 cuts of its faces together."]}}